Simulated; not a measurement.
{"formula": "FeCuZn2", "space_group": "R-3m", "property": "magnetic ground state among collinear orders", "method": {"name": "r²SCAN", "program": "dft", "known_error": "On metals of V to Ni other than oxides and halides in our tests, it told rightly whether a magnet has a net moment or is an antiferromagnet in 82 of 96, made strong magnets' net moments 14% too large on average, and gave moments to 13 of 22 that have no magnetic order. Its competing phases and elements may have used any of our builds. Put on one zero, their energies agreed within 0.13 meV per atom in nine of ten, but about one magnetic run in fifty ended in another state."}, "notes": ["The moments are spins alone, and a site's is that within a sphere whose radius is about 0.4 of its atom's shortest bond.", "r²SCAN puts the magnetic metals Cr, Fe and Co too low in energy beside many of their compounds, so one that has been made can seem unstable, most of all where that element is among its competing phases.", "Plain r²SCAN's moments in the antiferromagnetic metals that we tested were about right where the measured ones are large, but 1 to 2 μB too high where those are about 2 μB or less. Plain r²SCAN also gives moments, small or large, to many metals that have no magnetic order."], "caution": "Some of these results are doubtful; see the notes after them.", "values": {"magnetic_order": "antiferromagnetic", "kind_of_order_is_decided_in_this_method": true, "net_moment_μB_per_formula_unit": 0.0, "site_moments_μB": {"Fe": [2.78, -2.78], "Zn": [0.03, -0.03]}, "list_of_orders": [{"order": "the ground state's order (spins opposed in none of the Fe–Fe pairs at 2.63 Å and all at 8.61 Å)", "energy_meV_per_magnetic_atom": -8.5}, {"order": "spins opposed in none of the Fe–Fe pairs at 2.63 Å and half at 8.61 Å", "energy_meV_per_magnetic_atom": -0.5}, {"order": "parallel spins", "energy_meV_per_magnetic_atom": 0}, {"order": "spins opposed in 1/3 of the Fe–Fe pairs at 2.63 Å and 5/6 at 8.61 Å", "energy_meV_per_magnetic_atom": 95}]}, "structure": {"cell": {"a": 2.625, "c": 25.414}, "sites": [["Fe", "3a", 0, 0, 0], ["Cu", "3b", 0, 0, 0.5], ["Zn", "6c", 0, 0, 0.2493]], "relaxed_in": "r²SCAN", "starting_structure": "a calculated one from the Alexandria database"}, "ground_state": {"method": "r²SCAN", "program": "dft", "energy_above_hull_meV_per_atom": 83}, "notes_on_the_results": {"notes": ["By their coarse meshes of k-points, the list's energies can be several meV off.", "Spins are parallel out to 7.88 Å, and opposed in all of the Fe–Fe pairs at 8.61 Å and in all at 9.00 Å. The spins form alternating (001) layers, 8.5 Å apart.", "This is the lowest state found from eight collinear starts. The list's distances and energies, per Fe, are from rougher runs with fewer k-points, on the structure relaxed from parallel spins. With the full k-points, and relaxed only where that promised a gain, this state lies 11.6 meV per Fe below parallel spins. Relaxing this order promised next to no gain, so its structure is the one to which the parallel start relaxed. The list leaves out further states, from +178 up."]}}